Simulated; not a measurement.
{"formula": "Cs2KU2S7", "space_group": "Cmcm", "property": "magnetic ground state among collinear orders", "method": {"name": "r²SCAN+rVV10", "program": "dft", "known_error": "On compounds of Ce, Yb and the actinides in our tests, it told rightly whether a magnet has a net moment or is an antiferromagnet in 29 of 41, and gave moments to 30 of 43 that have no magnetic order. Its competing phases and elements may have used any of our builds. Put on one zero, their energies agreed within 0.13 meV per atom in nine of ten, but about one magnetic run in fifty ended in another state."}, "notes": ["The moments are spins alone, and a site's is that within a sphere whose radius is about 0.4 of its atom's shortest bond.", "A label such as U1 counts that element's sites, in the structure's order.", "A partly filled 5f shell has several states in r²SCAN, and a calculation can end in one that is up to 0.1 eV per atom above the lowest, with another gap and another ranking of the magnetic orders. An order of the 5f electrons can distort a crystal far more here than it really does: in our tests it strained a cubic one by 3.5%.", "The moments on uranium are the spins alone, without the orbital moment, which opposes the spin and is usually as large or larger. The real moments on uranium, and their order, may be quite different, or they may vanish.", "r²SCAN puts the filled 5f levels of uranium too high and the empty ones too low, so the real gap may be much wider than r²SCAN's."], "caution": "Some of these results are doubtful; see the notes after them.", "structure": {"cell": {"a": 7.334, "b": 27.392, "c": 7.334}, "sites": [["Cs", "4c", 0, 0.0636, 0.25], ["Cs", "4c", 0, 0.4362, 0.25], ["K", "4c", 0, 0.25, 0.25], ["U", "4c", 0, 0.6549, 0.25], ["U", "4c", 0, 0.8434, 0.25], ["S", "4c", 0, 0.5649, 0.25], ["S", "4c", 0, 0.7506, 0.25], ["S", "4c", 0, 0.9325, 0.25], ["S", "16h", 0.2467, 0.1595, 0.5031]], "relaxed_in": "r²SCAN+rVV10", "starting_structure": "a calculated one from the Alexandria database"}, "values": {"magnetic_order": "ferromagnetic", "kind_of_order_is_decided_in_this_method": false, "net_moment_μB_per_formula_unit": 1.0, "magnetisation_T": 0.032, "site_moments_μB": {"U1": 1.13, "U2": -0.05, "S2": -0.03, "S1": -0.07}, "list_of_orders": [{"order": "spins opposed in half of the U1–U1 pairs at 7.33 Å, half at 7.35 Å and half at 9.24 Å", "energy_meV_per_magnetic_atom": -0.1}, {"order": "spins opposed in half of the U1–U1 pairs at 7.33 Å, half at 7.35 Å and none at 9.24 Å", "energy_meV_per_magnetic_atom": -0.1}, {"order": "spins opposed in half of the U1–U1 pairs at 7.33 Å, half at 7.35 Å and all at 9.24 Å", "energy_meV_per_magnetic_atom": -0.1}, {"order": "spins opposed in none of the U1–U1 pairs at 7.33 Å, none at 7.35 Å and all at 9.24 Å", "energy_meV_per_magnetic_atom": 0.0}, {"order": "parallel spins", "energy_meV_per_magnetic_atom": 0}, {"order": "spins opposed in all of the U1–U1 pairs at 7.33 Å, half at 7.35 Å and half at 9.24 Å", "energy_meV_per_magnetic_atom": 0.2}]}, "ground_state": {"method": "r²SCAN+rVV10", "program": "dft", "energy_above_hull_meV_per_atom": null}, "notes_on_the_results": {"notes": ["By their coarse meshes of k-points, the list's energies can be several meV off.", "The crystal's structure is within 0.1 Å of space group I4/mmm.", "The crystal's relaxation began in space group I4/mmm with 12 atoms in the primitive cell, and didn't keep that symmetry.", "The magnetic order is undecided, since the lowest states are too close to rank with confidence. One of them has opposed spins and no net moment, and the values are for another. The spins lie 7.3 Å or more apart and hardly couple, so they would be paramagnetic at all but the lowest temperatures.", "No state is clearly lower than this one, of those found from nine collinear starts. The list's distances and energies, per magnetic atom, are from rougher runs with fewer k-points, on the structure relaxed from parallel spins. With the full k-points, and relaxed only where that promised a gain, the best other state lies 0.1 meV per magnetic atom lower. That is so slight that parallel spins are shown by convention. The list leaves out further states, from +0.2 up. The atoms that count as magnetic here are half of the U.", "The f electrons can settle in several states here, and a plain start needn't reach the lowest. So after a first relaxation and search of the magnetic orders, the DFT code searched for it, on coarse settings and with no symmetry imposed. The r²SCAN+rVV10 structure and order were then found again, starting from that search's orbitals. A lower state may still exist, as in a larger cell. The starts and orders that this record tells of are the second search's. Each search of the orbitals was also tried with a negligible U, of 10⁻⁶ eV, which can change where it ends. The crystal isn't compared with competing phases, since their orbitals weren't searched in that way. The ground state wasn't run with spin–orbit coupling, since such a run can't be started from chosen orbitals here."]}}